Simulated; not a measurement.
{"formula": "Zn3BeSe4", "space_group": "P-43m", "property": "point defect", "of": {"defect": "Al on Zn's site"}, "method": {"name": "DD-RSH-CAM supercell at one k-point, with the atoms held where r²SCAN left them after a search in PBEsol, and corrected for its size", "program": "VASP 6.6.1, with our DFT code for the band gap and the permittivities, and pydefect 0.10.1 for the correction", "known_error": "Seventeen donors' levels were 0.19 eV from measured ones on average, but the six deeper than 0.1 eV were 0.4 off and the worst 1.7."}, "notes": ["Only the nearest neighbours are listed, so longer bonds may be left out.", "The remaining notes are on the crystal's structure and ground state.", "The gap in r²SCAN is typically 20 to 30% too narrow, by our tests."], "structure": {"cell": {"a": 5.54}, "sites": [["Zn", "3c", 0, 0.5, 0.5], ["Be", "1a", 0, 0, 0], ["Se", "4e", 0.2367, 0.2367, 0.2367]], "relaxed_in": "r²SCAN", "starting_structure": "a calculated one, made by putting other elements into a structure from the Materials Project or the Crystallography Open Database and relaxing it with the learned potential PET-OMat"}, "values": {"host_band_gap_eV": 3.6, "stable_charges": [1, -1], "transition_levels": [{"charges": "+1/-1", "above_valence_band_eV": 3.45, "below_conduction_band_eV": 0.15}]}, "ground_state": {"method": "r²SCAN", "program": "our DFT code", "energy_above_hull_meV_per_atom": 17, "magnetic_order": "none"}, "notes_on_the_results": {"notes": ["Charges from +1 to −3 were calculated, in a supercell of 48 atoms whose images lie 9.6 Å apart. There, at one mean-value k-point, away from Γ, VASP relaxed 17 defect structures with PBEsol, and then, with r²SCAN, the best at each charge that the defect held. A relaxation stops, often at its first step in the second functional, once it is predicted to gain under 4 meV more in the first or 8 meV in the second, and that gain is counted. One that runs out of steps may have up to 50 meV left. The size correction (after Kumagai and Oba) uses a static permittivity of 9.0.", "VASP then ran DD-RSH-CAM on five of the defect's structures and on the perfect cell, with the atoms held. Those are the states that were stable in r²SCAN or might become so, and the hybrid hasn't tested any other charge. The valence-band top is the perfect cell's highest level, moved by r²SCAN's step from its k-point to the true top, and the gap of 3.6 eV is DD-RSH-CAM's by our DFT code. DD-RSH-CAM's share of exact exchange falls from 100% at short range to 16% at long range, which is the inverse of the crystal's electronic permittivity, and is half way between at 0.4 Å.", "As the Fermi level rises through the gap, the defect's charge goes from +1 to −1. (+1/−1) lies 3.45 eV above the valence-band top and 0.15 eV below the conduction-band bottom. It takes more than one electron at once (negative U), and there the charge 0 lies 0.13 eV higher by a hydrogen-like estimate.", "Counting from the valence-band top, the study from r²SCAN's energies, in HSE06's gap of 3.0 eV, has (+1/−1) at 2.95 eV. That puts (+1/−1) 0.04 eV below HSE06's conduction-band bottom.", "At a charge of +1, it has 4 Se at 2.40 Å, where Zn had 4 Se at 2.44 Å. At a charge of −1, it has 4 Se at 2.45 to 2.82 Å and 2 Zn at 2.63 to 2.67 Å, where Zn had 4 Se at 2.44 Å, and lies 0.7 Å off the site, and 2 Zn atoms have moved 0.8 to 0.9 Å towards the defect's site."]}, "run_times": {"this_property": ["Our DFT code, r²SCAN DFPT permittivity and Born charges with their ground state (8 atoms, 5×5×5 k-mesh, further k-points of its own for the field's response): 31 s on 4 vCPUs (AMD EPYC).", "Our DFT code, RPA@r²SCAN dielectric matrix at one q-point with its ground state (8 atoms, 4 k-points, 709 empty bands, 150 eV screening cutoff): 9 s on 16 vCPUs (AMD EPYC).", "Our DFT code, DD-RSH-CAM single point (8 atoms, 54 k-points): 20 s on 16 vCPUs (AMD EPYC).", "Our DFT code, r²SCAN single point (8 atoms, 54 k-points): 6 s on 4 vCPUs (AMD EPYC).", "Our DFT code, HSE06 single point (8 atoms, 54 k-points): 13 s on 16 vCPUs (AMD EPYC).", "Our DFT code, r²SCAN single point with band energies (8 atoms, 108 k-points, bands at 4 k-points): 8 s on 4 vCPUs (AMD EPYC).", "Our DFT code, r²SCAN DFPT Γ-point phonons, permittivity and Born charges with their ground state (8 atoms, 5×5×5 k-mesh, further k-points of its own for the field's response): 22 s on 16 vCPUs (AMD EPYC).", "pydefect, finite-size charge corrections, 25 runs: 2 to 4 s each on 4 vCPUs (AMD EPYC), summing to 85 s.", "Its runs, timed or not, include those on the perfect crystal, and the semilocal search for the defect's structures."]}}